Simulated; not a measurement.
{"formula": "CdO2", "space_group": "Pa-3", "property": "Seebeck coefficient against doping and temperature", "of": {"carriers": "electrons"}, "method": {"name": "Boltzmann equation at a constant relaxation time, on r²SCAN's bands with spin–orbit coupling", "program": "The DFT code and BoltzTraP2 26.3.1", "known_error": "In our only tests with gaps over 1 eV in r²SCAN, on three oxides and TiCoSb, whose gaps reach 2.2 eV, it fell short of all 14 measured coefficients, typically by a third."}, "notes": ["Each mass is that of one parabolic band with as many electrons and the same conductivity or Seebeck coefficient.", "While one sign of carrier conducts, the coefficient depends on how the relaxation time changes with energy, and not on its length. The second set of values has scattering in proportion to the density of states, which in doped crystals missed measurements by more, nearly always falling short, and sometimes had the wrong sign.", "Doping only moves the Fermi level in the static crystal's bands, which is crude at 10²¹ per cm³. Phonon drag and polarons are left out, and whether the crystal can be so doped or so heated isn't calculated.", "The remaining notes are on the crystal's structure and ground state.", "The gap of an oxide of Zn, Cd, In or tetravalent Sn in r²SCAN is often half the real one."], "caution": "Some of these results are doubtful; see the notes after them.", "structure": {"cell": {"a": 5.314}, "sites": [["Cd", "4a", 0, 0, 0], ["O", "8c", 0.4193, 0.4193, 0.4193]], "relaxed_in": "r²SCAN", "starting_structure": "a calculated one from the Materials Project"}, "values": {"net_doping_per_cm3": [1e+18, 1e+19, 1e+20, 1e+21], "seebeck_coefficient_microvolt_per_K": {"300 K": [-725, -526, -327, -121], "600 K": [-767, -569, -370, -166], "900 K": [-794, -595, -396, -194]}, "seebeck_coefficient_with_scattering_by_density_of_states_microvolt_per_K": {"300 K": [-765, -566, -367, -151], "600 K": [-794, -596, -396, -184], "900 K": [-811, -613, -413, -205]}, "conductivity_over_relaxation_time_1e18_per_ohm_m_s": {"300 K": [0.011, 0.11, 1.1, 12], "600 K": [0.012, 0.12, 1.3, 13], "900 K": [0.014, 0.14, 1.4, 14]}, "undoped_seebeck_coefficient_microvolt_per_K": {"900 K": 252}, "undoped_seebeck_coefficient_with_scattering_by_density_of_states_microvolt_per_K": {"900 K": 64}, "undoped_conductivity_over_relaxation_time_1e18_per_ohm_m_s": {"900 K": 0.00017}, "undoped_carriers_of_each_sign_per_cm3": {"900 K": 5100000000000000.0}, "fermi_level_above_the_conduction_band_bottom_eV": {"300 K": [-0.17, -0.11, -0.05, 0.03], "600 K": [-0.36, -0.25, -0.12, 0.02], "900 K": [-0.57, -0.39, -0.21, 0.0]}, "conductivity_mass_in_electron_masses": {"300 K": [2.5, 2.5, 2.5, 2.4], "600 K": [2.3, 2.3, 2.2, 2.1], "900 K": [2.1, 2.1, 2.1, 2.0]}, "seebeck_mass_in_electron_masses": {"300 K": [6.0, 6.0, 5.9, 4.5], "600 K": [4.2, 4.2, 4.1, 3.5], "900 K": [3.4, 3.4, 3.4, 3.0]}, "highest_power_factor_over_relaxation_time_1e10_W_per_m_K2_s": {"300 K": 20, "600 K": 37, "900 K": 54}, "doping_at_that_power_factor_per_cm3": {"300 K": 5e+20, "600 K": 9e+20, "900 K": 1e+21}, "seebeck_coefficient_at_that_power_factor_microvolt_per_K": {"300 K": -177, "600 K": -173, "900 K": -194}, "gap_of_these_bands_eV": 1.9}, "ground_state": {"method": "r²SCAN", "program": "dft", "energy_above_hull_meV_per_atom": 177, "magnetic_order": "none"}, "notes_on_the_results": {"notes": ["The bands have a gap of 1.90 eV, against a gap of 1.90 eV without spin–orbit coupling.", "Within 0.3 eV of their bottom, the conduction bands have minima at a point near k = (0.12, 0.12, 0.12) (one valley). Here k is in the reciprocal axes of the conventional cell. Valleys with a barrier of under 15 meV between them count as one. Where two bands cross, the interpolation can make the crossing look like a valley.", "The sums count the calculated bands' states within 1.2 eV of the band edges, with BoltzTraP2's limit on the Fermi function's argument (fd._FD_XMAX) set to 60. For the second set, our script finds the mean squared velocity at each energy in bins of 0.005 meV, on up to eight randomly shifted k-meshes.", "BoltzTraP2 interpolated the bands from 82 k-points that symmetry leaves distinct, and misses further points near the edges by about 2 meV. As a check, the sums were repeated with those further points in the interpolation, with other random shifts. That changes the given tables of Seebeck coefficients and conductivities by 8% or less, with a coefficient's size taken as at least 86 μV/K and at most 500.", "The undoped values hang on the gap, and the coefficient above all on the assumption that electrons and holes have the same relaxation time. At 900 K they hold only for a perfect crystal, since a real one's defects can outnumber so few carriers. At 300 and 600 K so few carriers cross the gap that they aren't given.", "The highest power factor is sought among the dopings of 10¹⁷ to 10²¹ per cm³ that give the coefficient the carriers' own sign, and leave the Fermi level within 0.5 eV of the gap. At 900 K it is still rising at one of those limits."]}, "run_times": {"this_property": ["r²SCAN+SOC single point with band energies, 3 runs (12 atoms, 54 k-points): from 6 s (bands at 19 k-points) to 19 s (bands at 65 k-points) on 16 vCPUs (Intel Xeon), summing to 33 s.", "BoltzTraP2, band interpolation and Boltzmann transport, 2 runs (12 atoms, 7 bands): 12 s (106 irreducible k-points) and 20 s (82 irreducible k-points) on 4 vCPUs (AMD EPYC).", "BoltzTraP2, band interpolation and search for valleys (12 atoms, 7 bands, 82 irreducible k-points): 2 s on 4 vCPUs (AMD EPYC).", "Together these used 11 vCPU-minutes."]}}